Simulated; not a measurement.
{"defect": "Mg in place of In", "place": "1.1 Å into the amorphous In₃GaZn₂O₈ from interface 2, amorphous In₃GaZn₂O₈ over amorphous HfO₂", "stack": "amorphous HfO₂ on amorphous In₃GaZn₂O₈", "series": ["an impurity on one In site of amorphous In₃GaZn₂O₈ (at atom In39) in a stack of amorphous HfO₂ on amorphous In₃GaZn₂O₈, by its element"], "model": "The clean cell has 260 atoms and is 11.0 × 11.0 Å in the plane. It repeats 14 Å of amorphous In₃GaZn₂O₈ and 12 Å of amorphous HfO₂, with no vacuum. The periodic stack has 14 Å of amorphous In₃GaZn₂O₈ and 12 Å of amorphous HfO₂, with two abrupt interfaces and no hydrogen. Both glasses were melted and quenched together, with walls to keep their cations from mixing, on the learned potential NEP89, and then annealed on the learned potential PET-MAD, while a restraint kept the layers from polarising along the normal. This one was chosen from 8 that r²SCAN relaxed, by their energies, gaps, built-in fields and odd coordinations. It was quenched as InGaZnO₄, and In then replaced half of the Ga, evenly in depth and on the sites with more neighbours. r²SCAN aged it by keeping whichever of 812 local disturbances lowered it, and relaxed its atoms and its period at a fixed area. The glass rearranged on that replacement, with atoms moving by up to 2.3 Å, so a site may have other neighbours than in the InGaZnO₄ stack. The disorder of so small a cell leaves a built-in field of about 0.4 V/nm in the amorphous In₃GaZn₂O₈, in r²SCAN. It is one model of many possible local structures.", "method": "Plane-wave PAW DFT in our DFT code, with waves that fade out about a cutoff of 510 eV and end at 561, the one k-point (¼, ¼, ¼) and 0.01 eV of Gaussian smearing. The meta-GGA r²SCAN and the screened hybrid HSE06 each relaxed all the atoms, at a fixed lattice. The learned potential PET-MAD, which knows no charge, relaxed 42 starts near this site and proposed 13 forms. Rough neutral single points, and then the relaxed states' orbitals, suggested which charges could be stable with the Fermi level between about -0.3 and 3.9 eV on HSE06's scale below. No charge past ±4 was tried, nor past ±2 in a cell that differs from the clean one only by an O atom or an added H. r²SCAN relaxed the likeliest forms, and some that were built by rule, with the charge +1, 0 or −1. In each charge that it held, it also relaxed any new form among the lowest two that another learned potential found from those forms and 32 or more distortions. That search had two rounds, whose starts and forms are counted together, repeats included. The second had more and other distortions, and handed up to twice as many forms to r²SCAN. HSE06 relaxed the lowest of them and further starts, with the charge +1, 0 or −1. Each charge's lowest state was then solved again, in every functional, with a free spin and a search for lower electronic states. A charge counts only if it stays at the defect. Its periodic images are removed by this study's own solution of Komsa and Pasquarello's model, with a Gaussian charge and a fitted dipole between layers of calculated permittivity, lined up at the far atoms. As a check, HSE06 relaxed each state again in a cell of twice the area, without that search. A layer's band edges are calculated apart, in the same functional on a k-mesh, and lined up by the potential at its inner atoms. They are the bulk material's, and lack a thin layer's confinement, though a monolayer's are those of the lone sheet. A crystal's have r²SCAN's shift from spin–orbit coupling, which nothing else has, and a glass's lie in the tails of its bands. No energy has vibrations or temperature.", "known_errors": "Against 10 measured levels of dangling bonds at Si and SiC under SiO₂, HSE06 was 0.58 eV off on average (28% of the gap). That failed our check, as it did no better between like cases than predicting no change. On Si its +1/0 levels were on average 0.31 eV too low (28%), and its 0/−1 levels 0.13 eV too high (12%). On SiC those of a C adatom over a second-layer C, which may not be the measured centre, were 2.01 eV too high (62%). Against 46 measured levels of main-group defects in bulk crystals, placed in the middle of such stacks' channels, HSE06 gave a value for 43, and was 0.13 eV off on average (7% of the gap). That missed our marks, but beat predicting no change between like cases. Against 24 measured levels of transition metals placed likewise, HSE06 was 0.18 eV off on average (13% of the gap). That passed our check. Against 9 measured levels in insulators, which are less surely assigned, HSE06 gave a value for 7, and was 0.54 eV off on average (8% of the insulator's calculated gap), mostly too low. That missed our marks, but beat predicting no change between like cases. Against 36 measured valence offsets at insulators, HSE06 was 0.73 eV off on average (36% of their size), mostly too low. That missed our marks, but beat predicting no change between like cases. HSE06's isotropic hyperfine couplings were a median of 22% from 9 measured ones. That missed our marks, but beat predicting no change between like cases. A 4×4 k-mesh moved r²SCAN's formation energies of seven defects by up to 0.03 eV (about 1%) in a stack on Si that is 12 Å wide, and a Si vacancy's by 0.18 eV (about 5%) in one of 11 Å. The search for forms had one round unless the method says two, and it can miss a lower one, above all in a glass. After one round, a harder search put some charge over 0.1 eV lower in r²SCAN in 18 of 70 random defects, by 0.55 eV on average (19% of those formation energies) and up to 1.3. After two, a third round did so in 8 of 50 others, by 0.47 eV on average (23% of those formation energies) and up to 1.0. A state with fewer than two unpaired electrons had our DFT code's light search for lower electronic states, and its standard one lowered none of 180 such states. In 139 defects, VASP's r²SCAN levels on the same structures differed by 0.02 eV on average (0.8% of the first layer's HSE06 gap).", "notes": ["In HSE06's charge +1 the stack's own anions have bonded to each other (O61–O125), which takes two holes. A level that makes such a bond may be the stack's own, and the search reaches it beside only some defects.", "In a cell of twice the area, charge +1 relaxed to other bonds, which is part of its change there.", "In HSE06's charge 0 the atoms that have moved or rebonded reach nearly or right across the cell, so that form may need its own periodic images. ", "A level within about 1 eV of an edge of amorphous In₃GaZn₂O₈ may be that of a carrier which the glass traps by itself, beside the defect."], "conventions": "Edges, levels and orbitals count from each functional's own valence edge of amorphous In₃GaZn₂O₈, where that layer comes nearest to the defect. A formation energy has the Fermi level there, and exchanges atoms with hcp Mg and tetragonal In. A solid element has its r²SCAN structure, a dense k-mesh, and no spin unless it's Cr, Mn, Fe, Co or Ni. A hybrid's energy for a metal is a doubtful zero, as the program often warned there of an unstable state, and its search lowered Co and Ni by 0.1 to 0.3 eV an atom. Atoms keep their numbers in the clean stack. The near atoms' places count from the defect's centre, with z across the layers. Each is at its periodic image nearest that, so a bond may cross the cell's edge. An IAO charge is an atom's charge in our DFT code's intrinsic atomic orbitals. A distortion includes any shift of whole layers against each other, which so small a cell can exaggerate.", "the_site_in_the_clean_stack_in_HSE06": {"atoms": [{"atom": "In39", "bonds_angstrom": ["O 2.118", "O 2.139", "O 2.157", "O 2.259", "O 2.313", "O 2.335"], "iao_charge": 1.18}]}, "band_edges_eV": {"HSE06": {"amorphous In₃GaZn₂O₈": {"valence": 0.0, "conduction": 2.26}, "amorphous HfO₂": {"valence": -0.01, "conduction": 5.55}}, "HISS": {"amorphous In₃GaZn₂O₈": {"valence": 0.0, "conduction": 3.19}, "amorphous HfO₂": {"valence": -0.01, "conduction": 6.35}}, "TASK": {"amorphous In₃GaZn₂O₈": {"valence": 0.0, "conduction": 2.07}, "amorphous HfO₂": {"valence": -0.19, "conduction": 5.13}}, "r²SCAN": {"amorphous In₃GaZn₂O₈": {"valence": 0.0, "conduction": 1.18}, "amorphous HfO₂": {"valence": -0.11, "conduction": 4.33}}}, "lowest held charges as the Fermi level rises through the gap of amorphous In₃GaZn₂O₈": {"HSE06": ["+1", "−1"], "HISS": ["+1", "−1"], "TASK": ["+1", "−1"], "r²SCAN": ["+1", "−1"]}, "charge_transition_levels": [{"charges": "+1/0", "eV": {"HSE06": 1.76, "HISS": 2.25, "TASK": 0.42, "r²SCAN": 0.61}, "against amorphous In₃GaZn₂O₈": {"in the gap": ["HSE06", "HISS", "TASK", "r²SCAN"]}, "in_HSE06": {"both_charges_can_be_the_lowest": false, "mass_weighted_distortion_angstrom_root_u": 10.4, "note": "The two charges differ in their bonds, so the distortion and any relaxation energy include that rebonding, which may have a barrier.", "from the edges of amorphous In₃GaZn₂O₈, eV": {"over_valence": 1.76, "under_conduction": 0.5}, "from the edges of amorphous HfO₂, eV": {"over_valence": 1.76, "under_conduction": 3.79}}}, {"charges": "+1/−1", "eV": {"HSE06": 1.39, "HISS": 1.9, "TASK": 0.17, "r²SCAN": 0.42}, "against amorphous In₃GaZn₂O₈": {"in the gap": ["HSE06", "HISS", "TASK", "r²SCAN"]}, "in_HSE06": {"both_charges_can_be_the_lowest": true, "mass_weighted_distortion_angstrom_root_u": 14.8, "note": "The two charges differ in their bonds, so the distortion and any relaxation energy include that rebonding, which may have a barrier.", "from the edges of amorphous In₃GaZn₂O₈, eV": {"over_valence": 1.39, "under_conduction": 0.88}, "from the edges of amorphous HfO₂, eV": {"over_valence": 1.39, "under_conduction": 4.16}, "eV in a cell of twice the area": 1.42}}, {"charges": "0/−1", "eV": {"HSE06": 1.01, "HISS": 1.54, "TASK": -0.07, "r²SCAN": 0.22}, "against amorphous In₃GaZn₂O₈": {"in the gap": ["HSE06", "HISS", "r²SCAN"], "under the valence edge": ["TASK"]}, "in_HSE06": {"both_charges_can_be_the_lowest": false, "mass_weighted_distortion_angstrom_root_u": 16.6, "note": "The two charges differ in their bonds, so the distortion and any relaxation energy include that rebonding, which may have a barrier.", "from the edges of amorphous In₃GaZn₂O₈, eV": {"over_valence": 1.01, "under_conduction": 1.25}, "from the edges of amorphous HfO₂, eV": {"over_valence": 1.02, "under_conduction": 4.54}, "at the fixed atoms of charge 0": {"vertical_level_eV": 2.7, "relaxation_energy_eV": 1.68}}}], "U = E(q+1) + E(q−1) − 2E(q), in eV, by q": {"0": {"HSE06": -0.74, "HISS": -0.71, "TASK": -0.49, "r²SCAN": -0.39}}, "charge_states": [{"charge": "+1", "formation_energy_eV": {"HSE06": -2.32, "HISS": -2.81, "r²SCAN": -1.11}, "in_HSE06": {"net_spin_moment_mu_B": 0, "atoms": [{"atom": "Mg261", "bonds_angstrom": {"O181": 2.087, "O61": 2.098, "O70": 2.102, "O102": 2.134, "O125": 2.204, "O225": 2.292}, "iao_charge": 1.66}, {"atom": "In27", "bonds_angstrom": {"O81": 2.084, "O75": 2.086, "O181": 2.091, "O240": 2.19, "O234": 2.194}, "iao_charge": 1.15, "iao_charge_in_the_clean_stack": 1.16}, {"atom": "O207", "bonds_angstrom": {"In31": 2.13, "Hf150": 2.157, "Hf151": 2.192, "Hf149": 2.777}, "bond_angles_degrees": [89.6, 90.2, 95.2, 96.1, 135.7, 163.9], "iao_charge": -0.83, "iao_charge_in_the_clean_stack": -0.83}, {"atom": "In32", "bonds_angstrom": {"O70": 2.103, "O231": 2.153, "O75": 2.19, "O93": 2.222, "O192": 2.303, "O233": 2.322}, "iao_charge": 1.17, "iao_charge_in_the_clean_stack": 1.17}, {"atom": "O230", "bonds_angstrom": {"Zn50": 1.922, "Hf155": 2.049, "In35": 2.178}, "bond_angles_degrees": [95.4, 126.1, 129.4], "iao_charge": -0.98, "iao_charge_in_the_clean_stack": -0.99}, {"atom": "O61", "bonds_angstrom": {"O125": 1.463, "Mg261": 2.098, "Hf151": 2.187}, "bond_angles_degrees": [74.1, 118.3, 167.5], "iao_charge": -0.55, "iao_charge_in_the_clean_stack": -0.78}, {"atom": "Hf150", "bonds_angstrom": {"O258": 2.052, "O100": 2.063, "O108": 2.101, "O225": 2.109, "O74": 2.137, "O207": 2.157}, "iao_charge": 1.58, "iao_charge_in_the_clean_stack": 1.57}, {"atom": "Hf155", "bonds_angstrom": {"O230": 2.049, "O186": 2.055, "O192": 2.072, "O256": 2.088, "O189": 2.122, "O106": 2.377, "O125": 2.397}, "iao_charge": 1.52, "iao_charge_in_the_clean_stack": 1.55}], "new_bonds_angstrom": {"In27–O240": 2.19, "In35–O230": 2.18, "Zn49–O99": 2.21, "O61–O125": 1.46, "O61–Mg261": 2.1, "O70–Mg261": 2.1, "O102–Mg261": 2.13, "O125–Mg261": 2.2, "Hf151–O207": 2.19, "O181–Mg261": 2.09, "O225–Mg261": 2.29}, "broken_bonds_angstrom": {"In27–O207": 3.57, "In32–O230": 3.14, "O61–Hf150": 2.94, "Hf155–O238": 3.82}, "largest_move_of_a_host_atom_angstrom": {"within 5 Å": 1.25, "beyond": 0.97}, "included_correction_for_periodic_images_eV": 0.04, "near_atoms_angstrom": {"Mg261": [-0.04, 0.1, 0.19], "O61": [0.18, -1.26, -1.4], "O125": [-1.26, -1.04, -1.25], "O70": [-0.56, -1.53, 1.41], "O181": [1.78, 0.82, 0.92], "O225": [0.91, 1.25, -1.56], "O102": [-0.65, 1.39, 1.77], "Ga7": [2.07, 2.22, -0.31], "Zn50": [-2.54, -1.41, 1.36], "O204": [-1.71, 1.58, -2.25], "O75": [2.05, -2.55, 0.81], "In27": [3.0, -0.8, 1.43], "In32": [0.04, -3.42, 0.72], "Hf150": [2.42, 0.21, -2.61], "In36": [1.18, 1.67, 2.99], "Zn52": [-2.14, 0.7, 2.89], "O96": [-3.38, 0.41, 1.37], "O207": [2.65, -1.83, -1.97], "O240": [1.85, -0.52, 3.28], "Hf151": [0.87, -2.58, -3.0], "O192": [-0.46, -3.76, -1.5], "O230": [-2.98, -2.82, 0.13], "O74": [3.45, 1.69, -1.46], "O106": [-1.16, -2.01, -3.55], "Hf155": [-2.39, -3.08, -1.82], "O100": [1.5, -0.95, -4.04], "O256": [-3.61, -1.5, -2.44], "O258": [1.71, 1.54, -4.0], "O93": [0.58, -3.72, 2.85], "In31": [2.99, -3.59, -0.81], "O81": [4.72, 0.37, 1.59], "O233": [1.62, -5.0, 0.08], "O234": [4.33, -2.4, 2.1], "O108": [4.42, -0.04, -3.17], "O231": [-0.96, -5.32, 0.63], "In35": [-4.97, -3.17, 0.93], "O186": [-3.53, -4.73, -1.36], "O189": [-2.5, -4.18, -3.63], "Hf149": [5.37, -1.71, -2.53]}}, "change of HSE06's formation energy in a cell of twice the area, eV": -0.04, "higher_forms_without_the_electronic_search": {"r²SCAN": [{"eV_higher": 1.09, "net_spin_moment_mu_B": 0, "new_bonds_angstrom": {"In14–O209": 2.32, "Zn50–O124": 2.08, "O61–Mg261": 2.13, "O70–O125": 1.48, "O70–Mg261": 2.0, "O125–Mg261": 2.17, "O181–Mg261": 2.13, "O225–Mg261": 1.98}, "broken_bonds_angstrom": {"In14–O124": 3.16, "In32–O70": 3.97, "In37–O70": 4.63}}, {"eV_higher": 1.19, "net_spin_moment_mu_B": 0, "new_bonds_angstrom": {"In14–O209": 2.4, "Zn50–O124": 2.11, "O61–Mg261": 2.26, "O70–O125": 1.49, "O70–Mg261": 1.94, "O102–Mg261": 2.26, "O181–Mg261": 2.11, "O225–Mg261": 1.99}, "broken_bonds_angstrom": {"In14–O124": 3.03, "In37–O70": 3.74}}]}}, {"charge": "0", "formation_energy_eV": {"HSE06": -0.56, "HISS": -0.56, "r²SCAN": -0.49}, "in_HSE06": {"net_spin_moment_mu_B": 1, "atoms": [{"atom": "Mg261", "bonds_angstrom": {"O61": 2.102, "O70": 2.118, "O125": 2.131, "O181": 2.144, "O225": 2.217, "O102": 2.354}, "iao_charge": 1.65}, {"atom": "O125", "bonds_angstrom": {"Mg261": 2.131, "Hf162": 2.207, "Hf155": 2.369}, "bond_angles_degrees": [87.9, 123.8, 142.8], "iao_charge": -0.66, "iao_charge_in_the_clean_stack": -0.88}, {"atom": "In5", "bonds_angstrom": {"O250": 2.014, "O105": 2.051, "O249": 2.067, "O191": 2.351, "O260": 2.46}, "iao_charge": 1.2, "iao_charge_in_the_clean_stack": 1.2}, {"atom": "O195", "bonds_angstrom": {"In2": 2.126, "In15": 2.146, "Hf143": 2.186, "Hf144": 2.549}, "bond_angles_degrees": [83.1, 90.6, 94.0, 103.9, 116.0, 140.0], "iao_charge": -0.84, "iao_charge_in_the_clean_stack": -0.85}, {"atom": "In27", "bonds_angstrom": {"O75": 2.071, "O81": 2.082, "O181": 2.093, "O240": 2.189, "O234": 2.213}, "iao_charge": 1.15, "iao_charge_in_the_clean_stack": 1.16}, {"atom": "O207", "bonds_angstrom": {"In31": 2.097, "Hf149": 2.162, "Hf151": 2.347, "Hf150": 2.349}, "bond_angles_degrees": [81.1, 92.1, 100.4, 104.6, 141.1, 148.8], "iao_charge": -0.81, "iao_charge_in_the_clean_stack": -0.83}, {"atom": "In32", "bonds_angstrom": {"O70": 2.097, "O231": 2.151, "O75": 2.189, "O192": 2.236, "O93": 2.251, "O233": 2.268}, "iao_charge": 1.16, "iao_charge_in_the_clean_stack": 1.17}, {"atom": "O230", "bonds_angstrom": {"Zn50": 1.918, "Hf155": 2.051, "In35": 2.175}, "bond_angles_degrees": [96.8, 125.5, 126.3], "iao_charge": -0.98, "iao_charge_in_the_clean_stack": -0.99}], "new_bonds_angstrom": {"In5–O260": 2.46, "In24–O231": 2.29, "In27–O240": 2.19, "In35–O230": 2.17, "In36–O222": 2.4, "Zn49–O99": 2.19, "O61–Mg261": 2.1, "O70–Mg261": 2.12, "O102–Mg261": 2.35, "O125–Mg261": 2.13, "Hf144–O195": 2.55, "Hf151–O207": 2.35, "O181–Mg261": 2.14, "O225–Mg261": 2.22}, "broken_bonds_angstrom": {"In5–O195": 3.22, "In27–O207": 3.81, "In32–O230": 3.17, "Hf152–O231": 3.11, "Hf155–O238": 3.76}, "largest_move_of_a_host_atom_angstrom": {"within 5 Å": 1.19, "beyond": 0.94}, "hirshfeld_spins": {"O125": 0.72, "O61": 0.18}, "hyperfine_couplings_MHz": [{"atom": "O125", "isotope": "O-17", "isotropic": -50.8, "principal_values": [-287.3, 67.0, 68.0]}, {"atom": "O61", "isotope": "O-17", "isotropic": -44.9, "principal_values": [-108.0, -13.8, -12.7]}, {"atom": "O256", "isotope": "O-17", "isotropic": -6.8, "principal_values": [-18.3, -1.3, -0.9]}, {"atom": "Hf162", "isotope": "Hf-177", "isotropic": -13.1, "principal_values": [-14.5, -12.5, -12.2]}], "localised_orbitals": [{"eV": 2.39, "spin": "down", "filling": 0.0, "share_on_the_near_atoms": 0.84, "largest_shares": {"O125": 0.65, "O61": 0.15}}], "included_correction_for_periodic_images_eV": 0.0, "near_atoms_angstrom": {"Mg261": [0.0, 0.0, 0.0], "O61": [0.86, -1.13, -1.55], "O70": [-0.53, -1.51, 1.39], "O125": [-1.51, -0.93, -1.17], "O181": [1.76, 0.83, 0.91], "O225": [0.81, 1.38, -1.53], "O102": [-0.65, 1.4, 1.78], "Ga7": [2.02, 2.25, -0.31], "Zn50": [-2.51, -1.38, 1.35], "O204": [-1.79, 1.62, -2.33], "O75": [2.1, -2.54, 0.78], "In27": [2.99, -0.78, 1.42], "Hf150": [2.3, 0.13, -2.51], "In32": [0.09, -3.41, 0.75], "In36": [1.16, 1.72, 2.97], "Zn52": [-2.13, 0.7, 2.87], "O96": [-3.39, 0.44, 1.38], "O240": [1.87, -0.47, 3.28], "Hf162": [-2.18, -0.19, -3.14], "O192": [-0.44, -3.75, -1.39], "Hf151": [0.96, -2.57, -3.01], "O230": [-2.97, -2.83, 0.18], "Hf155": [-2.4, -3.05, -1.78], "O207": [3.09, -2.05, -2.17], "O93": [0.69, -3.64, 2.91], "In31": [3.01, -3.62, -0.78], "O81": [4.71, 0.38, 1.57], "O233": [1.57, -4.99, 0.09], "O234": [4.33, -2.38, 2.16], "O231": [-1.05, -5.18, 1.2], "In35": [-4.98, -3.15, 0.95], "Hf149": [5.21, -1.76, -2.53], "O260": [4.22, -4.76, 7.44], "O249": [3.92, 3.83, 9.18], "O105": [-4.43, 4.53, 8.7], "In2": [3.28, 3.0, 11.04], "O250": [4.74, -3.68, 10.48], "In5": [5.03, -5.49, 9.64], "In15": [2.56, -4.52, 11.73], "O191": [-4.51, 4.97, 11.4], "O195": [3.51, 4.66, 12.35], "Hf144": [1.3, 3.81, 13.31], "Hf143": [4.35, 5.14, -12.37]}}}, {"charge": "−1", "formation_energy_eV": {"HSE06": 0.45, "HISS": 0.98, "r²SCAN": -0.28}, "in_HSE06": {"net_spin_moment_mu_B": 0, "atoms": [{"atom": "Mg261", "bonds_angstrom": {"O70": 2.05, "O61": 2.102, "O225": 2.105, "O125": 2.137, "O181": 2.254}, "iao_charge": 1.64}], "new_bonds_angstrom": {"O61–Mg261": 2.1, "O70–Mg261": 2.05, "O125–Mg261": 2.14, "O181–Mg261": 2.25, "O225–Mg261": 2.1}, "largest_move_of_a_host_atom_angstrom": {"within 5 Å": 0.29, "beyond": 0.09}, "included_correction_for_periodic_images_eV": 0.05, "near_atoms_angstrom": {"Mg261": [-0.01, -0.14, -0.19], "O70": [-0.5, -1.38, 1.37], "O181": [1.79, 0.74, 0.86], "O225": [0.81, 1.25, -1.55], "O125": [-1.78, -0.9, -1.11], "O61": [1.1, -1.29, -1.54], "O102": [-0.61, 1.43, 1.84], "Zn50": [-2.47, -1.28, 1.0], "Ga7": [2.0, 2.2, -0.29], "In27": [3.09, -0.88, 0.92], "O204": [-1.76, 1.7, -2.29], "O75": [1.94, -2.65, 0.84], "Hf150": [2.39, 0.07, -2.45], "In32": [-0.17, -3.38, 0.73], "In36": [1.21, 1.52, 2.95], "Zn52": [-2.03, 0.6, 2.9], "O96": [-3.34, 0.5, 1.43]}}, "change of HSE06's formation energy in a cell of twice the area, eV": 0.04, "higher_forms_without_the_electronic_search": {"r²SCAN": [{"eV_higher": 0.09, "net_spin_moment_mu_B": 0, "new_bonds_angstrom": {"In5–O260": 2.4, "In24–O231": 2.3, "In27–O240": 2.2, "In35–O230": 2.18, "Zn50–O125": 2.07, "O61–Mg261": 2.03, "O70–Mg261": 2.13, "O125–Mg261": 2.1, "Hf144–O195": 2.54, "Hf151–O207": 2.39, "O181–Mg261": 2.24, "O225–Mg261": 2.15}, "broken_bonds_angstrom": {"In5–O195": 3.27, "In27–O207": 3.83, "In32–O230": 3.06, "Zn50–O103": 2.4, "Hf152–O231": 3.1, "Hf155–O238": 3.72}}]}}], "agreement_of_the_functionals": {"formation_energies_of_one_sign": "2 of 3"}, "run_times": ["r²SCAN relaxation in our DFT code, 17 runs (260 atoms): 135 to 1,747 s each on 16 vCPUs (AMD EPYC, Intel Xeon, Intel Xeon 6975P-C).", "search of the defect's forms with the learned potential PET-MAD, 2 runs (260 atoms): 159 to 251 s each on 16 vCPUs (AMD EPYC, Intel Xeon).", "r²SCAN single point with a search for lower states in our DFT code, 2 runs (260 atoms): 209 to 217 s each on 32 vCPUs (AMD EPYC).", "r²SCAN rough single points on the proposed forms in our DFT code, 4 runs (260 atoms): 125 to 804 s each on 16 vCPUs (AMD EPYC, Intel Xeon).", "relaxations with a learned potential, and not DFT, 3 runs (260 atoms): 9 to 19 s each on one shared H100.", "r²SCAN single point with a search for lower states in our DFT code, 2 runs (260 atoms): 19 to 20 s each on one H100.", "HSE06 relaxation in our DFT code (260 atoms): 35 s on one H200.", "HSE06 single point with a search for lower states in our DFT code (260 atoms): 1,199 s on 32 vCPUs (AMD EPYC).", "HSE06 relaxation in our DFT code, 8 runs (260 to 520 atoms): 25 to 247 s each on one H100.", "HSE06 single point with a search for lower states in our DFT code, 4 runs (260 atoms): 65 to 82 s each on one H100.", "HISS single point with a search for lower states in our DFT code, 3 runs (260 atoms): 85 to 109 s each on one H100.", "HISS single point with a search for lower states in our DFT code (260 atoms): 1,479 s on 32 vCPUs (AMD EPYC).", "TASK single point with a search for lower states in our DFT code, 3 runs (260 atoms): 19 to 21 s each on one H100.", "TASK single point with a search for lower states in our DFT code (260 atoms): 177 s on 32 vCPUs (AMD EPYC).", "r²SCAN relaxation in our DFT code (260 atoms): 15 s on one H100."]}